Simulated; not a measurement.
{"formula": "PdTe2O5", "space_group": "C2/c", "property": "refractive index and optical absorption", "method": {"name": "r²SCAN+rVV10 by independent particles, moved to HSE06's gap, without excitons, local fields, phonons or spin–orbit coupling", "program": "dft", "known_error": "In our tests on 54 crystals with direct gaps over 1.2 eV, it missed the refractive index measured below the gap by 3% on average, while Abbe numbers were about a quarter too high, and absorption near the edge was often only half the measured."}, "notes": ["If this gap lies between the filled and the empty d levels of Pd, excitations within that shell can absorb light far below it.", "The onsets share the error of HSE06's gap. We have no test on such crystals, and in our tests on nine compounds of Pd, Pt or Ir without moments, none an oxide, fluoride or chloride, HSE06 missed the measured gap by 0.3 eV on average, either way.", "Coordinates of k are in the reciprocal axes of the conventional cell."], "caution": "Some of these results are doubtful; see the notes after them.", "structure": {"cell": {"a": 12.422, "b": 5.406, "c": 7.456, "beta": 111.59}, "sites": [["Pd", "4a", 0, 0, 0], ["Te", "8f", 0.1546, 0.4616, 0.3411], ["O", "4e", 0, 0.5896, 0.25], ["O", "8f", 0.1307, 0.2402, 0.1363], ["O", "8f", 0.1368, 0.2312, 0.5223]], "relaxed_in": "r²SCAN+rVV10", "starting_structure": "a calculated one from the Open Quantum Materials Database"}, "values": {"refractive_index_at_long_wavelengths": 2.25, "electronic_permittivity": 5.06, "refractive_index_at_589_nm": 2.35, "refractive_index_at_589_nm_by_polarisation": {"at 3° from c": 2.34, "along b": 2.36, "nearly perpendicular to the bc plane": 2.36}, "birefringence_at_long_wavelengths": 0.038, "birefringence_at_589_nm": 0.024, "abbe_number": null, "onset_of_direct_absorption_at_1_per_μm_eV": 2.96, "onset_above_band_gap_eV": 0.37, "onset_of_direct_absorption_at_10_per_μm_eV": 3.25, "direct_absorption_at_589_nm_per_μm": 0, "efficiency_of_an_ideal_solar_cell_0.5_μm_thick_by_direct_absorption_percent": 5.0}, "ground_state": {"method": "r²SCAN+rVV10", "program": "dft", "energy_above_hull_meV_per_atom": 72, "magnetic_order": "none"}, "notes_on_the_results": {"notes": ["Every transition is moved up by 1.54 eV, which makes the least direct gap 2.59 eV, as in HSE06. That is also its band gap.", "The transition across r²SCAN+rVV10's least direct gap, at the zone-boundary point k = (0.5, 0.5, 0), is forbidden or nearly so: its Kane energy 2|p|²/m is under 0.01 eV. No transition at that point up to 3.0 eV higher has a mean Kane energy of 1 eV.", "Direct absorption that is under 1 per μm, but can still matter in a thick piece, begins at the least direct gap of 2.59 eV.", "Some polarisation reaches 1 per μm at 2.92 eV, and at 3.12 eV all of them do, a spread of 0.20 eV. The first polarisation lies at 22° from c and the last nearly perpendicular to the bc plane, 76° apart.", "Up to 10 eV, the mean ε₂, smoothed by 0.1 eV, has peaks of 2.2 at 3.6 eV, 5.5 at 5.1 eV, 6.1 at 6.5 eV and 5.8 at 7.8 eV.", "The mean index rises by 0.1001 from 656 to 486 nm, for an Abbe number of 13.5, which doesn't count, since the crystal absorbs at or near those wavelengths.", "Sunlight (AM1.5G) offers 5.2 mA/cm² above the band gap of 2.59 eV, of which a film 500 nm thick on a mirror, with no reflection at its front, absorbs 2.4. With only the radiative loss of a perfect absorber with that gap, a film's efficiency would be 5.0%. That is as uncertain as the absorption near the edge.", "The shift exceeds the gap that it corrects, so the strength of the absorption near the edge is uncertain. Local fields would lower the index and the absorption most for light polarised perpendicular to its chains. If p, d or f levels of Te form a band edge, spin–orbit coupling mixes them, which can brighten a weak or forbidden transition, though not one that parity forbids, and can shrink the spread between polarisations.", "The remaining notes are on the crystal's structure and ground state.", "In our tests on compounds of Rh, Ir, Pd, Pt or Au with oxygen or a halogen, so narrow a gap in r²SCAN+rVV10 was typically 45 to 65% narrower than HSE06's, which may itself be too wide."]}, "run_times": {"this_property": ["HSE06 single point with band energies (16 atoms, 60 k-points, bands at 4 k-points): 24 s on 16 vCPUs (AMD EPYC).", "r²SCAN+rVV10 single point with independent-particle optics (16 atoms, 72 k-points, 36-point k-mesh for the optics, 140 bands, k·p interpolation between the k-points): 71 s on 4 vCPUs (AMD EPYC).", "r²SCAN+rVV10 single point with independent-particle optics (16 atoms, 72 k-points, 1 k-point for the optics, 32 empty bands): 35 s on 4 vCPUs (AMD EPYC).", "Together these used 13 vCPU-minutes."]}}